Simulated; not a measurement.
{"formula": "Ca2Mo3O8", "space_group": "P-1", "property": "electric field gradients and quadrupole couplings", "method": {"name": "r²SCAN+U (U = 2.7 eV on Mo)", "program": "dft", "known_error": "In our tests on 74 crystals, none a known magnet or with a U, 83 quadrupole couplings lay typically 10% from the measured ones, but small ones can be far off, and in four salts with nearly degenerate d orbitals Fe's Mössbauer splittings were mostly 1.6 to 3 times too large."}, "notes": ["The gradients are for atoms at rest. Vzz is the tensor's principal value of largest size. A coupling is the size of eQVzz/h, for the isotope's tabulated quadrupole moment Q (Stone, IAEA, INDC(NDS)-0833, 2021). A site's number counts its element's sites in the structure's order.", "The gradients are those of the magnetic state, whose order, uneven filling of the orbitals or slight distortion can give a site a gradient or an asymmetry that the structure's symmetry forbids. Where it makes a site's atoms differ, the largest is given. An NQR line leaves out the hyperfine field of that order, which would split it.", "The remaining notes are on the crystal's structure and ground state.", "The gap in r²SCAN+U may be too narrow, but a U on Mo or W can also open a gap in a crystal that is really a metal.", "r²SCAN+U can choose the wrong magnetic order, or give one to a crystal that really has none.", "With a U, an order of the d orbitals can distort a crystal far more than it really does."], "caution": "The crystal's structure or ground state is in some doubt; see the notes after the results.", "structure": {"cell": {"a": 5.213, "b": 6.393, "c": 6.441, "alpha": 119.61, "beta": 107.75, "gamma": 90.31}, "sites": [["Ca", "2i", 0.1584, 0.7231, 0.4442], ["Mo", "1a", 0, 0, 0], ["Mo", "2i", 0.4926, 0.2627, 0.0075], ["O", "2i", 0.0988, 0.1048, 0.7779], ["O", "2i", 0.0991, 0.6765, 0.7897], ["O", "2i", 0.424, 0.0933, 0.2051], ["O", "2i", 0.438, 0.5913, 0.202]], "relaxed_in": "r²SCAN+U (U = 2.7 eV on Mo)", "starting_structure": "a calculated one from the Alexandria database"}, "values": {"sites": {"Ca": {"Vzz_1e21_V_per_m2": -1.82, "asymmetry": 0.39, "isotope": "43Ca", "quadrupole_coupling_size_MHz": 1.8, "highest_NQR_line_MHz": 0.379}, "Mo1": {"Vzz_1e21_V_per_m2": -9.67, "asymmetry": 0.69, "isotope": "95Mo", "quadrupole_coupling_size_MHz": 5.15, "highest_NQR_line_MHz": 1.43}, "Mo2": {"Vzz_1e21_V_per_m2": -8.12, "asymmetry": 0.33, "isotope": "95Mo", "quadrupole_coupling_size_MHz": 4.32, "highest_NQR_line_MHz": 1.27}, "O1": {"Vzz_1e21_V_per_m2": 1.8, "asymmetry": 0.46, "Vzz_axis": "at 38° to its shortest bond (to Mo)", "isotope": "17O", "quadrupole_coupling_size_MHz": 1.11, "highest_NQR_line_MHz": 0.322}, "O2": {"Vzz_1e21_V_per_m2": -2.19, "asymmetry": 0.62, "Vzz_axis": "at 90° to its shortest bond (to Mo)", "isotope": "17O", "quadrupole_coupling_size_MHz": 1.36, "highest_NQR_line_MHz": 0.382}, "O3": {"Vzz_1e21_V_per_m2": -3.18, "asymmetry": 0.05, "Vzz_axis": "at 86° to its shortest bond (to Mo)", "isotope": "17O", "quadrupole_coupling_size_MHz": 1.97, "highest_NQR_line_MHz": 0.589}, "O4": {"Vzz_1e21_V_per_m2": -2.24, "asymmetry": 0.3, "Vzz_axis": "at 48° to its shortest bond (to Mo)", "isotope": "17O", "quadrupole_coupling_size_MHz": 1.39, "highest_NQR_line_MHz": 0.409}}}, "ground_state": {"method": "r²SCAN+U", "program": "dft", "energy_above_hull_meV_per_atom": 46, "magnetic_order": "ferrimagnetic"}, "notes_on_the_results": {"notes": ["By Löwdin's projections, O2's p orbital along the axis of Vzz holds 1.71 electrons, and the two across it 1.65 each on average; O3's p orbital along the axis of Vzz holds 1.73 electrons, and the two across it 1.65 each on average; O4's p orbital along the axis of Vzz holds 1.68 electrons, and the two across it 1.64 each on average. These counts move charge from anions to cations, so they compare only between sites with like neighbours, and to about 0.03 electron. In our tests an imbalance of under 0.2 electron followed the gradient poorly.", "The remaining notes are on the crystal's structure and ground state.", "The crystal's relaxation began in space group C2/m with 13 atoms in the primitive cell, and didn't keep that symmetry.", "Learned potentials relaxed some other structures of this formula and put them higher, and DFT didn't calculate them, so one may still be lower.", "Against the structure on which the magnetic orders were first compared, the lowest one's relaxation strains the crystal by up to 1.7%.", "The electrons with a U may settle in several states, and this is the lowest that a search found in this cell.", "A U works against bonds between atoms of Mo or W, and favours moments in their place. In this crystal, atoms of Mo or W have moments, and their polyhedra share edges or faces. Not all such neighbours really bond. But if these do, their moments, their couplings and the gap may be false, and a form with shorter bonds may be more stable. An oxide may also seem much more stable than it is: of 36 with such moments, the U lowered the energy above the hull in 28, and by over 100 meV per atom in 11."]}, "run_times": {"this_property": ["r²SCAN+U single point with electric field gradients (13 atoms, 252 k-points, spin-polarised): 33 s on 16 vCPUs (AMD EPYC).", "r²SCAN+U single point (13 atoms, 252 k-points, spin-polarised): 36 s on 16 vCPUs (AMD EPYC).", "Together these used 18 vCPU-minutes."]}}